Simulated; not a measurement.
{"formula": "Sr2Zn2Bi3", "space_group": "Cmcm", "property": "electric field gradients and quadrupole couplings", "method": {"name": "r²SCAN+rVV10", "program": "dft", "known_error": "In our tests on 74 crystals, 83 quadrupole couplings of various elements lay typically 10% from the measured ones, and within 25% four times in five, though small ones can be far off."}, "notes": ["The gradients are for atoms at rest. Vzz is the tensor's principal value of largest size. A coupling is the size of eQVzz/h, for the isotope's tabulated quadrupole moment Q (Stone, IAEA, INDC(NDS)-0833, 2021, and for Bi arXiv:2503.19488). A site's number counts its element's sites in the structure's order. The gradients are calculated with harder PAW data than usual, which can change the gradients at elements other than Bi by about a tenth.", "Spin–orbit coupling is left out, which can move the gradients at and beside Bi. In our tests it moved some heavy elements' by next to nothing, and Bi's in Bi₂Se₃ by over half."], "caution": "Some of these results are doubtful; see the notes after them.", "values": {"sites": {"Sr1": {"Vzz_1e21_V_per_m2": -4.07, "asymmetry": 0.01, "isotope": "87Sr", "quadrupole_coupling_size_MHz": 30.0, "highest_NQR_line_MHz": 5.0}, "Sr2": {"Vzz_1e21_V_per_m2": -1.4, "asymmetry": 0.32, "isotope": "87Sr", "quadrupole_coupling_size_MHz": 10.3, "highest_NQR_line_MHz": 1.7}, "Zn": {"Vzz_1e21_V_per_m2": -3.79, "asymmetry": 1.0, "isotope": "67Zn", "quadrupole_coupling_size_MHz": 11.2, "highest_NQR_line_MHz": 2.96}, "Bi1": {"Vzz_1e21_V_per_m2": 37.9, "asymmetry": 0.52, "Vzz_axis": "along a", "isotope": "209Bi", "quadrupole_coupling_size_MHz": 387, "highest_NQR_line_MHz": 63.0}, "Bi2": {"Vzz_1e21_V_per_m2": 61.7, "asymmetry": 0.97, "isotope": "209Bi", "quadrupole_coupling_size_MHz": 629, "highest_NQR_line_MHz": 96.4}}}, "structure": {"cell": {"a": 5.009, "b": 23.241, "c": 7.046}, "sites": [["Sr", "4c", 0, 0.0218, 0.25], ["Sr", "4c", 0, 0.8387, 0.25], ["Zn", "8f", 0, 0.3033, 0.5616], ["Bi", "4c", 0, 0.2225, 0.25], ["Bi", "8f", 0, 0.4189, 0.018]], "relaxed_in": "r²SCAN+rVV10", "starting_structure": "a calculated one from the Alexandria database"}, "ground_state": {"method": "r²SCAN+rVV10", "program": "dft", "energy_above_hull_meV_per_atom": 88, "magnetic_order": "none"}, "notes_on_the_results": {"notes": ["By Löwdin's projections, Bi1's p orbital along the axis of Vzz holds 1.33 electrons, and the two across it 1.42 each on average; Bi2's p orbital along the axis of Vzz holds 1.05 electrons, and the two across it 1.34 each on average. These counts move charge from anions to cations, so they compare only between sites with like neighbours, and to about 0.03 electron. In our tests such counts followed large changes of a gradient, but not always those of about 10%.", "At Sr1, Sr2 and Zn, a coarser mesh of k-points may change the gradient by up to a quarter, or by 0.04 × 10²¹ V/m² where it is small.", "Where the asymmetry is near 1, Vzz's sign and axis say little.", "The remaining notes are on the crystal's structure and ground state.", "Another structure of this formula, one built by analogy with a form of Sr₂Zn₂As₃, in space group C2/m, lies 56 meV per atom below the crystal."]}, "run_times": {"this_property": ["r²SCAN+rVV10 single point with electric field gradients, 2 runs (14 atoms, 800 eV cutoff): 49 s (240 k-points) and 78 s (450 k-points) on 16 vCPUs (Intel Xeon).", "r²SCAN+rVV10 single point (14 atoms, 240 k-points): 28 s on 16 vCPUs (Intel Xeon).", "Together these used 41 vCPU-minutes."]}}